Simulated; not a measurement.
{"formula": "Sr2MgSi2O7", "space_group": "P2_1/c", "property": "electric field gradients and quadrupole couplings", "method": {"name": "r²SCAN", "program": "dft", "known_error": "In our tests on 74 crystals, 83 quadrupole couplings of various elements lay typically 10% from the measured ones, and within 25% four times in five, though small ones can be far off."}, "notes": ["The gradients are for atoms at rest. Vzz is the tensor's principal value of largest size. A coupling is the size of eQVzz/h, for the isotope's tabulated quadrupole moment Q (Stone, IAEA, INDC(NDS)-0833, 2021). A site's number counts its element's sites in the structure's order.", "The remaining notes are on the crystal's structure and ground state.", "The gap in r²SCAN is typically 20 to 30% too narrow, by our tests."], "caution": "Some of these results are doubtful; see the notes after them.", "values": {"sites": {"Sr1": {"Vzz_1e21_V_per_m2": 7.24, "asymmetry": 0.74, "isotope": "87Sr", "quadrupole_coupling_size_MHz": 53.4, "highest_NQR_line_MHz": 8.49}, "Sr2": {"Vzz_1e21_V_per_m2": 5.55, "asymmetry": 0.93, "isotope": "87Sr", "quadrupole_coupling_size_MHz": 41.0, "highest_NQR_line_MHz": 6.32}, "Mg": {"Vzz_1e21_V_per_m2": -1.99, "asymmetry": 0.39, "Vzz_axis": "at 24° to its shortest bond (to O)", "isotope": "25Mg", "quadrupole_coupling_size_MHz": 9.56, "highest_NQR_line_MHz": 2.79}, "Si1": {"Vzz_1e21_V_per_m2": 3.27, "asymmetry": 0.81}, "Si2": {"Vzz_1e21_V_per_m2": 3.36, "asymmetry": 0.37}, "O1": {"Vzz_1e21_V_per_m2": 4.93, "asymmetry": 0.37, "isotope": "17O", "quadrupole_coupling_size_MHz": 3.05, "highest_NQR_line_MHz": 0.893}, "O2": {"Vzz_1e21_V_per_m2": 3.91, "asymmetry": 0.14, "isotope": "17O", "quadrupole_coupling_size_MHz": 2.42, "highest_NQR_line_MHz": 0.723}, "O3": {"Vzz_1e21_V_per_m2": 7.1, "asymmetry": 0.31, "isotope": "17O", "quadrupole_coupling_size_MHz": 4.4, "highest_NQR_line_MHz": 1.3}, "O4": {"Vzz_1e21_V_per_m2": 3.85, "asymmetry": 0.72, "isotope": "17O", "quadrupole_coupling_size_MHz": 2.38, "highest_NQR_line_MHz": 0.661}, "O5": {"Vzz_1e21_V_per_m2": 4.45, "asymmetry": 0.41, "isotope": "17O", "quadrupole_coupling_size_MHz": 2.76, "highest_NQR_line_MHz": 0.802}, "O6": {"Vzz_1e21_V_per_m2": 4.49, "asymmetry": 0.26, "isotope": "17O", "quadrupole_coupling_size_MHz": 2.78, "highest_NQR_line_MHz": 0.823}, "O7": {"Vzz_1e21_V_per_m2": 5.09, "asymmetry": 0.29, "isotope": "17O", "quadrupole_coupling_size_MHz": 3.15, "highest_NQR_line_MHz": 0.931}}}, "structure": {"cell": {"a": 9.486, "b": 7.934, "c": 10.288, "beta": 122.86}, "sites": [["Sr", "4e", 0.0675, 0.0368, 0.2646], ["Sr", "4e", 0.4282, 0.732, 0.9547], ["Mg", "4e", 0.2768, 0.1148, 0.6606], ["Si", "4e", 0.1185, 0.7231, 0.0364], ["Si", "4e", 0.3499, 0.0353, 0.138], ["O", "4e", 0.062, 0.1935, 0.6243], ["O", "4e", 0.1234, 0.7251, 0.1954], ["O", "4e", 0.1845, 0.5878, 0.516], ["O", "4e", 0.2433, 0.5848, 0.0341], ["O", "4e", 0.3177, 0.2143, 0.0506], ["O", "4e", 0.3591, 0.0484, 0.2997], ["O", "4e", 0.486, 0.0501, 0.8467]], "relaxed_in": "r²SCAN", "starting_structure": "a calculated one from the Alexandria database"}, "ground_state": {"method": "r²SCAN", "program": "dft", "energy_above_hull_meV_per_atom": 23, "magnetic_order": "none"}, "notes_on_the_results": {"notes": ["Where the asymmetry is near 1, Vzz's sign and axis say little.", "The remaining notes are on the crystal's structure and ground state.", "The crystal lies 23 meV per atom above another structure of this formula, a measured one (COD 4317123) in space group P-42_1m."]}, "run_times": {"this_property": ["r²SCAN single point with electric field gradients (48 atoms, 64 k-points): 20 s on 16 vCPUs (AMD EPYC)."]}}